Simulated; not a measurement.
{"material": "amorphous SiO₂/largely crystalline HfO₂ with an oxide layer of Nd, at 3.6×10¹⁴ cations/cm²", "family": "thinner and thicker dipole layers between amorphous silica and largely crystalline hafnia", "design": {"dopant": "Nd", "codopant": null, "share": 50, "cations": 4}, "added_cations_1e14_per_cm2": {"Nd": 3.63}, "method": "Learned potentials made this structure. NEP89 quenched the two films, and PET-MAD relaxed them, and then, with every mass set to 25 u, melted the middle of the stack at 5000 K, held it at 3200 K for 4.5 ps, cooled it to 1400 K in 9 ps and then to 100 K, and relaxed it. r²SCAN in our DFT code at 500 eV (PAW, Γ point, dipole correction) then relaxed it for up to 12 steps, towards 0.12 eV/Å. Atoms tagged 0 stayed where the potentials put them, and those tagged 2 moved as one body. The undoped stacks' and crystalline oxides' values were calculated beforehand in our DFT code, with the same PAW files. A threshold shift is the vacuum step of a blank, which is the same stack with a layer of HfO₂, less this stack's. The learned potential is poor for open 4f shells, so it melted La in place of Nd, and only the DFT relaxation tells the two apart. There Nd is trivalent, with its 4f electrons held in the core, so their levels are left out of the gap. The blank's layer has as many cations as this one. What HSE06 adds to the blank is taken from a blank with eight. No cell was tested for whether bonds still join the silica to the hafnia.", "check_against_measurements": "At this dose the method failed its check. With La, Al and Y, mean shifts from the blank were 0.165 V off, where predicting no shift gives 0.166, though the three came out in the measured order. From the stack with no layer, which wasn't the check's zero, they were 0.05 V off. The measured values were interpolated or scaled from other doses, and the other elements and quantities are unchecked at this one. No measured shift was compared for Nd.", "limits": "There is no silicon channel, gate metal or fixed charge, and the layer was put at the interface by hand. The potentials have no explicit long-range electrostatics. PET-MAD's energies favour large dipoles more than r²SCAN's do, so it probably exaggerates differences between layers. The slab's free faces can set its gap. The melt's height is fixed by an assumed volume for each oxide, which the added thickness mostly repeats.", "note": "This is one small glass. Its step scatters from glass to glass by 0.6 to 1.2 V, depending on the layer, so only the mean of many is a prediction. A state's shares are as our DFT code divides it among the atoms, and another division would give other shares.", "caution": "Some of these results are doubtful; see the notes after them.", "zero_of_the_shifts": "The blank only adds HfO₂ to HfO₂, which should shift nothing, yet its vacuum step lies 0.21 ± 0.05 V from that of the stack with no layer, for an unknown cause. So the zero of these shifts is unsure by about that much, and those from the blank were mostly more negative than the measured ones.", "threshold_shift_of_all_cells_V": {"mean": -0.3, "standard_error": 0.073, "cells": 127, "mean_from_the_stack_with_no_layer": -0.086}, "r2SCAN": {"vacuum_step_hafnia_less_silica_eV": -3.035, "slab_gap_eV": 3.607, "highest_filled_state_shares": {"Si": 0.03, "O": 0.95, "Hf": 0.0, "Nd": 0.02}, "lowest_empty_state_shares": {"Si": 0.0, "O": 0.41, "Hf": 0.59, "Nd": 0.0}, "threshold_shift_V": 1.062, "largest_force_left_eV_per_angstrom": 0.053, "dopants": {"Nd": {"effective_coordination_number": 4.67, "oxygen_bond_angstrom": 2.36, "share_of_its_oxygens_on_Si": 0.53, "share_of_its_oxygens_on_Hf": 0.68}}, "Si_O_Si_bridges": 42, "oxygens_on_one_Si": 12, "O_O_bonds": 0}, "structure_from_the_learned_potentials": {"cell_angstrom": [10.5, 10.5, 28.0], "elements": "Si O O O O O Si Si Si O O Si O O O O Si O Si O O Si Si O O O Si O O Si O O Si Si O Si O Si O O Si Si Si O O O O O Si O O O O O O O O O Si O O O Si O Si O Si O O O Si O Hf Hf Hf O O O O O O O O O O O O Hf Hf Hf O O Hf Hf Hf O Hf Hf O Hf Hf O O O O O Hf O O O Hf Hf O Hf O O O Hf O Hf O O O O O O O O Hf O O O O O O Hf Hf Hf O Hf O O O O Nd O Nd O O O Nd O O Nd", "tags": "1110001011101001010110000001010001111000110010010101001010110110100101012222112221122111111211222121212111221111211122122111122222122121222111221111111111", "positions_angstrom": [[9.233, 7.325, 13.735], [0.296, 7.517, 14.115], [9.206, 4.331, 12.248], [1.648, 9.165, 5.667], [3.771, 7.743, 5.289], [7.476, 1.032, 5.93], [2.038, 2.656, 13.012], [8.667, 5.42, 8.344], [4.177, 9.494, 13.869], [2.076, 1.255, 12.212], [6.472, 4.139, 12.799], [5.131, 8.196, 6.076], [0.057, 10.318, 12.812], [7.151, 5.95, 8.224], [3.136, 3.356, 7.233], [6.628, 1.31, 10.298], [9.757, 3.975, 6.321], [5.831, 4.952, 15.518], [4.71, 3.02, 7.205], [4.273, 0.195, 9.834], [1.975, 4.358, 9.375], [0.182, 9.459, 6.283], [2.316, 7.725, 5.986], [6.136, 0.165, 7.953], [9.752, 8.157, 5.946], [8.655, 4.036, 7.51], [6.038, 0.501, 6.393], [1.973, 9.613, 10.822], [9.465, 2.635, 5.516], [1.991, 4.898, 10.918], [4.958, 1.707, 6.267], [1.26, 6.576, 5.566], [10.224, 6.617, 6.131], [3.576, 9.447, 10.675], [3.324, 3.231, 13.888], [9.621, 5.628, 11.343], [4.124, 9.482, 12.222], [5.891, 5.716, 7.235], [1.317, 1.88, 8.534], [0.708, 3.971, 7.038], [5.485, 1.11, 9.182], [7.955, 3.552, 12.901], [0.189, 0.71, 8.693], [9.818, 6.382, 7.702], [7.215, 9.982, 12.109], [0.458, 9.828, 7.859], [9.933, 0.17, 5.568], [8.92, 5.349, 9.924], [9.016, 1.282, 6.284], [1.58, 3.666, 11.876], [6.062, 6.858, 6.061], [0.007, 0.587, 10.294], [9.345, 1.273, 7.904], [4.539, 5.926, 8.126], [3.755, 7.99, 9.913], [2.402, 7.455, 7.596], [8.344, 8.683, 14.0], [9.585, 5.311, 5.393], [0.987, 0.178, 11.563], [3.362, 5.522, 11.431], [4.741, 8.423, 7.647], [5.532, 1.428, 12.759], [6.885, 8.85, 13.234], [5.104, 2.772, 8.749], [6.798, 1.026, 11.868], [5.697, 9.625, 5.57], [1.774, 3.389, 8.103], [9.103, 6.923, 12.165], [5.662, 4.224, 6.635], [8.21, 3.295, 14.517], [3.788, 7.325, 8.403], [8.08, 1.952, 12.416], [4.39, 4.38, 22.271], [7.89, 9.633, 22.289], [6.14, 1.716, 21.174], [7.89, 0.601, 20.896], [2.56, 9.749, 18.586], [2.39, 4.388, 18.354], [6.142, 8.338, 22.658], [4.391, 3.127, 20.686], [7.894, 8.382, 20.704], [6.766, 9.596, 18.294], [5.775, 9.499, 14.267], [6.138, 5.528, 22.703], [6.137, 0.282, 22.71], [0.962, 2.678, 14.268], [7.908, 3.282, 17.205], [2.082, 3.668, 15.776], [0.782, 2.776, 18.494], [4.715, 9.197, 18.644], [4.556, 0.579, 17.677], [4.39, 0.6, 20.889], [7.749, 4.857, 15.829], [0.78, 5.658, 18.411], [4.39, 9.635, 22.286], [0.89, 0.601, 20.89], [0.89, 4.382, 22.276], [7.944, 7.924, 18.585], [4.392, 8.38, 20.702], [8.032, 0.714, 18.051], [7.889, 4.38, 22.274], [7.836, 5.995, 17.643], [2.64, 0.284, 22.707], [3.429, 8.092, 14.277], [6.298, 7.453, 12.742], [3.861, 2.934, 16.593], [2.642, 6.97, 21.183], [9.637, 3.088, 22.649], [1.365, 1.759, 16.768], [0.439, 4.171, 16.853], [4.505, 2.563, 18.527], [1.777, 7.547, 15.333], [9.643, 8.341, 22.659], [0.865, 8.661, 18.41], [9.836, 4.393, 19.089], [9.644, 1.663, 18.995], [7.891, 5.856, 20.891], [9.639, 1.719, 21.178], [9.805, 7.136, 19.144], [9.642, 6.972, 21.184], [2.642, 5.529, 22.704], [2.614, 1.91, 19.092], [3.583, 0.205, 14.839], [9.375, 9.482, 18.224], [2.268, 7.04, 19.046], [2.641, 3.089, 22.642], [0.886, 3.128, 20.692], [9.641, 0.284, 22.711], [2.64, 1.718, 21.172], [7.89, 3.129, 20.689], [4.241, 8.151, 17.137], [9.64, 5.529, 22.704], [0.892, 5.853, 20.89], [2.614, 5.637, 15.579], [0.89, 8.379, 20.702], [7.763, 4.235, 18.844], [0.89, 9.635, 22.285], [6.141, 6.971, 21.182], [6.139, 3.086, 22.643], [2.751, 0.318, 16.752], [8.128, 0.74, 16.156], [6.024, 7.305, 19.103], [4.392, 5.854, 20.885], [2.64, 8.341, 22.656], [5.417, 2.346, 14.716], [6.366, 1.78, 19.055], [4.829, 5.832, 13.105], [0.694, 5.87, 11.093], [0.674, 7.105, 17.029], [5.671, 4.301, 18.607], [4.374, 5.894, 17.554], [1.431, 9.345, 16.329], [8.614, 6.185, 14.693], [9.589, 1.03, 14.429]]}, "structure_after_r2SCAN": {"cell_angstrom": [10.5, 10.5, 28.0], "elements": "Si O O O O O Si Si Si O O Si O O O O Si O Si O O Si Si O O O Si O O Si O O Si Si O Si O Si O O Si Si Si O O O O O Si O O O O O O O O O Si O O O Si O Si O Si O O O Si O Hf Hf Hf O O O O O O O O O O O O Hf Hf Hf O O Hf Hf Hf O Hf Hf O Hf Hf O O O O O Hf O O O Hf Hf O Hf O O O Hf O Hf O O O O O O O O Hf O O O O O O Hf Hf Hf O Hf O O O O Nd O Nd O O O Nd O O Nd", "tags": "1110001011101001010110000001010001111000110010010101001010110110100101012222112221122111111211222121212111221111211122122111122222122121222111221111111111", "positions_angstrom": [[9.28, 7.081, 13.71], [0.363, 7.217, 14.019], [9.215, 4.097, 12.134], [1.648, 9.165, 5.667], [3.771, 7.743, 5.289], [7.476, 1.032, 5.93], [2.056, 2.439, 12.835], [8.667, 5.42, 8.344], [4.214, 9.142, 13.751], [2.115, 1.029, 12.09], [6.478, 3.84, 12.662], [5.131, 8.196, 6.076], [0.094, 10.079, 12.739], [7.151, 5.95, 8.224], [3.136, 3.356, 7.233], [6.62, 1.191, 10.265], [9.757, 3.975, 6.321], [5.8, 4.604, 15.341], [4.71, 3.02, 7.205], [4.236, 0.163, 9.807], [1.988, 4.399, 9.329], [0.182, 9.459, 6.283], [2.316, 7.725, 5.986], [6.136, 0.165, 7.953], [9.752, 8.157, 5.946], [8.655, 4.036, 7.51], [6.038, 0.501, 6.393], [1.953, 9.446, 10.705], [9.465, 2.635, 5.516], [2.016, 4.804, 10.896], [4.958, 1.707, 6.267], [1.26, 6.576, 5.566], [10.224, 6.617, 6.131], [3.568, 9.376, 10.614], [3.339, 2.946, 13.746], [9.638, 5.453, 11.319], [4.124, 9.341, 12.142], [5.891, 5.716, 7.235], [1.317, 1.88, 8.534], [0.708, 3.971, 7.038], [5.455, 1.086, 9.163], [7.972, 3.26, 12.706], [0.189, 0.71, 8.693], [9.818, 6.382, 7.702], [7.286, 9.684, 11.98], [0.458, 9.828, 7.859], [9.933, 0.17, 5.568], [8.945, 5.26, 9.901], [9.016, 1.282, 6.284], [1.642, 3.459, 11.706], [6.062, 6.858, 6.061], [-0.001, 0.523, 10.282], [9.345, 1.273, 7.904], [4.539, 5.926, 8.126], [3.799, 7.917, 9.912], [2.402, 7.455, 7.596], [8.36, 8.412, 13.956], [9.585, 5.311, 5.393], [0.983, -0.016, 11.48], [3.372, 5.412, 11.445], [4.741, 8.423, 7.647], [5.66, 1.076, 12.743], [6.935, 8.566, 13.122], [5.104, 2.772, 8.749], [6.873, 0.733, 11.776], [5.697, 9.625, 5.57], [1.774, 3.389, 8.103], [9.073, 6.704, 12.154], [5.662, 4.224, 6.635], [8.213, 2.968, 14.319], [3.788, 7.325, 8.403], [8.178, 1.67, 12.244], [4.361, 3.683, 21.98], [7.861, 8.935, 21.998], [6.111, 1.018, 20.883], [7.861, -0.097, 20.606], [2.582, 9.114, 18.44], [2.326, 3.75, 17.956], [6.113, 7.641, 22.367], [4.362, 2.43, 20.395], [7.865, 7.685, 20.412], [6.736, 8.934, 17.966], [5.802, 9.158, 14.161], [6.109, 4.83, 22.412], [6.108, -0.416, 22.419], [0.944, 2.446, 14.056], [7.817, 2.797, 16.85], [2.095, 3.236, 15.621], [0.704, 2.193, 18.208], [4.663, 8.537, 18.352], [4.558, -0.051, 17.485], [4.361, -0.098, 20.598], [7.752, 4.497, 15.624], [0.7, 5.076, 18.077], [4.361, 8.937, 21.995], [0.861, -0.096, 20.598], [0.861, 3.684, 21.985], [7.91, 7.304, 18.317], [4.363, 7.682, 20.411], [8.04, 0.023, 17.786], [7.86, 3.683, 21.983], [7.833, 5.389, 17.482], [2.611, -0.413, 22.416], [3.528, 7.666, 14.045], [6.349, 7.185, 12.594], [3.882, 2.35, 16.374], [2.613, 6.273, 20.892], [9.608, 2.391, 22.358], [1.271, 1.27, 16.457], [0.336, 3.694, 16.553], [4.524, 1.928, 18.268], [1.902, 7.128, 15.169], [9.614, 7.643, 22.368], [0.865, 8.07, 18.186], [9.803, 3.748, 18.821], [9.612, 1.031, 18.728], [7.862, 5.158, 20.6], [9.61, 1.021, 20.887], [9.783, 6.493, 18.868], [9.613, 6.274, 20.893], [2.613, 4.832, 22.413], [2.568, 1.264, 18.75], [3.515, -0.251, 14.748], [9.358, 8.849, 18.021], [2.276, 6.344, 18.771], [2.612, 2.391, 22.35], [0.856, 2.431, 20.401], [9.612, -0.414, 22.42], [2.611, 1.02, 20.881], [7.861, 2.431, 20.398], [4.116, 7.514, 16.854], [9.611, 4.831, 22.413], [0.863, 5.156, 20.599], [2.674, 5.194, 15.449], [0.862, 7.682, 20.411], [7.714, 3.564, 18.568], [0.861, 8.938, 21.994], [6.112, 6.274, 20.891], [6.11, 2.389, 22.352], [2.715, -0.142, 16.623], [8.268, 0.22, 15.945], [5.965, 6.657, 18.809], [4.362, 5.156, 20.594], [2.611, 7.644, 22.365], [5.427, 2.227, 14.523], [6.403, 1.162, 18.77], [4.901, 5.61, 13.015], [0.712, 5.728, 11.175], [0.672, 6.59, 16.774], [5.636, 3.678, 18.378], [4.3, 5.282, 17.358], [1.46, 8.848, 16.216], [8.671, 5.93, 14.681], [9.624, 0.864, 14.254]]}, "notes_on_the_results": {"known_limit": "Where our DFT code holds a lanthanide's 4f shell in the core, it uses pslibrary's PAW files with an added f projector. That projector was set by agreement with VASP, so a repeat in VASP isn't wholly independent. "}, "run_times": ["melt and quench of 2 cells with the learned potential PET-MAD, 64 runs (154 atoms): 2,499 to 5,071 s each on 4 vCPUs (AMD EPYC, Intel Xeon).", "r²SCAN relaxation in our DFT code, 127 runs (154 atoms): 107 to 627 s each on 16 vCPUs (AMD EPYC, Intel Xeon).", "HSE06 single point in our DFT code, 4 runs (154 atoms): 523 to 857 s each on 16 vCPUs (AMD EPYC, Intel Xeon)."]}